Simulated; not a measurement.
{"formula": "ReB2", "space_group": "P6_3/mmc", "property": "sound speeds, the Debye temperature, and rough estimates of the thermal conductivity", "method": {"name": "Christoffel's equation for sound, starting from the crystal as relaxed in PBE", "program": "dft", "run_in": "PBE", "by_quantity": ["Debye temperature, longitudinal speed of sound, transverse speed of sound: PBE, from the elastic constants"], "in_general": "The elastic constants, from strained cells in the ground state's own method, give the speeds and the Debye temperature. Cahill's model gives the conductivity of a glass, and Slack's formula a rough one for the crystal, with no scattering calculated and the anharmonicity guessed from Poisson's ratio. In our test on 51 measured crystals, with r²SCAN's elastic constants, Slack's was typically off by a factor of 2.6, either way. The ground state's own program gives the stresses. Our own scripts fit the elastic constants to them, and apply the published formulas."}, "values": {"longitudinal_sound_speed_of_a_polycrystal_in_km/s": 7.49, "shear_sound_speed_of_a_polycrystal_in_km/s": 4.67, "Debye_mean_of_the_sound_speeds_in_km/s": 5.11, "highest_sound_speed_in_any_direction_in_km/s": 9.01, "lowest_sound_speed_in_any_direction_in_km/s": 4.38, "acoustic_impedance_of_a_polycrystal_in_MRayl": 94.0, "Debye_temperature_from_the_elastic_constants_in_K": 727, "least_lattice_thermal_conductivity_at_300_K_by_Cahill's_model_in_W/(m_K)": 1.58, "lattice_thermal_conductivity_at_300_K_by_Slack's_formula_in_W/(m_K)": null}, "structure": {"cell": {"a": 2.911, "c": 7.494}, "sites": [["Re", "2c", "1/3", "2/3", 0.25], ["B", "4f", "1/3", "2/3", 0.5477]], "relaxed_in": "PBE", "starting_structure": "a measured one from the Crystallography Open Database"}, "notes_on_the_results": {"notes": ["Sound, from the elastic constants by the DFT code's PBE: in a polycrystal 7.49 km/s lengthwise and 4.67 in shear, from a bulk modulus of 340 GPa, a shear modulus of 274 GPa and a density of 12.55 g/cm³. Its acoustic impedance is 94.0 MRayl.", "The three waves' speeds in km/s are 7.13, 4.57 and 4.38 along a; 9.01, 4.57 and 4.57 along c. Over all directions they range from 4.38 to 9.01.", "Debye temperature: 727 K, from a mean speed of 5.11 km/s, which is over the single crystal's directions and weights the slowest waves most.", "Cahill's model gives 1.58 W/(m K) at 300 K for the conductivity that its lattice would have as a glass, which is roughly the least that it could have.", "In PBE it is a metal, whose electrons carry and scatter heat, so Slack's estimate is left out."]}, "run_times": {"this_calculation": ["PBE relaxation in a fixed cell for the elastic constants, 4 runs (6 atoms, 4,761 k-points): from 5 s (3 steps) to 49 s (4 steps) on 16 vCPUs, summing to 74 s."]}}